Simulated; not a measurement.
{"material": "amorphous Al₅₀La₃₀Y₁₃Ti₇ oxide", "family": "amorphous high-κ oxides", "design": {"base": "Al", "second": "Ti", "second_percent": 7, "third": "La", "third_percent": 30, "fourth": "Y", "fourth_percent": 13, "nitrogen": 0}, "nominal_atomic_percent": {"Al": 19.72, "La": 11.83, "O": 60.55, "Ti": 2.76, "Y": 5.13}, "method": "One cell of this glass, which learned potentials quenched from the melt and DFT then relaxed. One cell's values scatter about the glass's. Springs kept the hot anions from pairing. So fast a quench leaves more disorder than a real glass has, and the composition may really crystallise or unmix. VASP then calculated the cells in r²SCAN+rVV10 at one k-point, without spin. A cell counts as relaxed if no force is over 0.15 eV/Å. A learned potential proposes how the ions follow a strain or a field, and directions in which it slides are pinned. That can leave one cell's modulus a fifth too high. The moduli are Voigt's averages, an upper bound. Neighbours are counted within 1.32 times the cation's usual distance to its three nearest anions, and their means are over the cations. The mean bond length averages each kind of bond's median. The formation energy is from the elements' crystals and molecules, whose runs had their own cutoff and k-meshes, with no correction. The electrons' responses are plain r²SCAN's. The spectrum is of independent electrons on a finer mesh, with the empty bands raised by HSE06's shift. Tauc's line is fitted where α is 30,000 to 200,000 per cm, and no gap is given where it ends well below the cells' lowest transitions. The index is at 633 nm, from ε∞ in a finite field, with that spectrum's dispersion.", "check_against_measurements": {"summary": "Against measurements on dense films and bulk glasses of oxides and oxynitrides, this method's mean error, and its root-mean-square error in a change, were: density 1% low and 5% (45 cases); Young's modulus 18% low and 21% (29 cases); index 1% high and 3% (34 cases); dielectric constant κ 3% low and 37% (76 cases); Tauc gap 13% low and 23% (31 cases, and 1 with no value). Over amorphous materials of all sorts, they were 1% high and 2% for 50 bond lengths, and 1% high and 13% for 53 coordination numbers. No formation energy or thermal conductivity was compared.", "properties": {"density": {"bar": "met", "least_change_taken_as_resolved": "12%"}, "Young's modulus": {"bar": "missed, with an error in a change of 21% (23% among films), against a bar of 11% and 64% for predicting no change", "least_change_taken_as_resolved": "26%"}, "refractive index": {"bar": "missed, with an error in a change of 4.1% among films, against a bar of 3.5% and 19% for predicting no change", "least_change_taken_as_resolved": "7%"}, "dielectric constant κ": {"bar": "missed, with an error in a change of 37% (45% among films), against a bar of 15% and 90% for predicting no change", "least_change_taken_as_resolved": "57%"}, "Tauc gap": {"bar": "missed, with an error in a change of 23%, against a bar of 9% and 39% for predicting no change", "least_change_taken_as_resolved": "26%"}, "mean bond length": {"bar": "missed, with an error in a change of 2.7% among films, against a bar of 2% and 22% for predicting no change", "least_change_taken_as_resolved": "4%"}, "mean coordination number": {"bar": "missed, with an error in a change of 13% (15% among films), against a bar of 10% and 69% for predicting no change", "least_change_taken_as_resolved": "17%"}}}, "known_limit": "In the comparison with measurements, five of nine films with much La or Zr had a calculated κ of 1.6 to 1.8 times the measured one, though two of LaLuO₃ had a third too little. So a rise in κ that comes from adding either may not be real.", "atoms_in_the_cell": {"Al": 19, "La": 12, "O": 60, "Ti": 3, "Y": 5}, "density_g_per_cm3": 4.658, "youngs_modulus_gpa": 96.414, "mean_coordination": 5.487, "mean_bond_length_angstrom": 2.194, "formation_energy_ev_per_atom": -3.5, "static_dielectric_constant": 17.648, "refractive_index": 1.907, "tauc_gap_ev": 4.227, "bulk_modulus_gpa": 87.349, "shear_modulus_gpa": 36.631, "electronic_dielectric_constant": 3.541, "hse06_gap_between_levels_at_gamma_ev": 4.594, "failures": [], "structure_from_the_learned_potential": {"cubic_cell_side_angstrom": 11.009, "positions_angstrom": {"Al": [[6.427, 4.275, 10.62], [8.866, 0.535, 1.828], [4.333, 2.639, 9.023], [9.699, 8.539, 8.233], [5.964, 1.673, 5.426], [3.522, 2.827, 6.327], [6.474, 6.385, 1.728], [0.154, 4.509, 7.816], [6.398, 6.851, 5.791], [1.157, 9.861, 3.628], [2.034, 5.505, 5.325], [2.489, 10.691, 6.3], [0.581, 5.48, 2.663], [1.196, 4.636, 10.62], [3.783, 3.163, 0.683], [8.688, 1.058, 4.553], [5.009, 10.761, 7.649], [9.317, 3.1, 0.031], [10.473, 10.181, 5.957]], "La": [[4.967, 4.162, 3.465], [9.142, 8.48, 2.988], [7.119, 0.561, 9.992], [3.85, 7.788, 4.119], [9.452, 6.265, 10.606], [1.859, 8.126, 8.146], [0.855, 1.72, 1.542], [3.38, 6.958, 0.365], [7.802, 3.343, 7.535], [10.824, 0.882, 8.701], [3.779, 0.568, 3.396], [0.547, 2.605, 5.085]], "O": [[6.885, 5.935, 0.02], [2.894, 3.974, 5.186], [6.437, 6.208, 7.447], [10.144, 0.843, 5.506], [7.9, 3.484, 10.068], [1.202, 0.442, 10.491], [10.0, 6.06, 3.405], [5.502, 8.357, 5.69], [9.44, 4.948, 7.784], [0.898, 10.399, 6.963], [0.574, 5.001, 6.117], [10.34, 10.577, 1.973], [5.269, 3.074, 6.217], [9.87, 7.937, 0.873], [2.787, 1.346, 5.856], [5.046, 10.702, 0.086], [0.199, 3.769, 3.024], [8.414, 7.781, 9.13], [0.879, 5.488, 9.115], [4.749, 6.27, 2.169], [3.136, 2.705, 2.231], [7.986, 7.484, 5.338], [3.566, 1.925, 10.441], [2.585, 9.079, 10.451], [8.579, 1.405, 8.508], [5.467, 3.601, 0.907], [7.021, 7.979, 2.179], [0.784, 5.774, 0.922], [10.887, 9.168, 9.353], [0.021, 3.297, 10.558], [9.178, 4.324, 1.252], [7.625, 1.628, 5.805], [2.821, 6.675, 6.352], [9.222, 1.388, 0.31], [7.502, 10.552, 1.246], [0.282, 2.788, 7.519], [5.479, 3.996, 9.15], [1.275, 0.669, 3.586], [5.413, 8.151, 0.16], [5.298, 1.275, 8.485], [9.173, 9.773, 7.077], [3.219, 3.413, 7.921], [3.397, 10.125, 7.699], [8.956, 4.078, 4.961], [5.581, 1.932, 3.766], [10.838, 9.2, 4.583], [1.584, 8.72, 2.366], [10.725, 7.537, 7.212], [2.61, 9.752, 4.808], [5.364, 0.111, 5.946], [5.202, 5.796, 5.089], [7.262, 5.184, 2.867], [4.032, 6.879, 9.034], [2.681, 0.041, 1.42], [6.324, 9.763, 8.262], [4.825, 9.547, 2.741], [8.923, 1.88, 3.021], [2.9, 4.496, 10.961], [1.908, 6.064, 3.679], [8.153, 10.435, 4.143]], "Ti": [[5.958, 9.422, 1.373], [8.965, 4.428, 3.149], [3.174, 10.89, 10.784]], "Y": [[9.672, 6.148, 5.85], [4.381, 5.408, 7.473], [6.228, 7.683, 9.16], [7.203, 9.686, 5.958], [0.509, 9.378, 0.493]]}}, "structure_relaxed_by_dft": {"cubic_cell_side_angstrom": 10.994, "positions_angstrom": {"Al": [[6.43, 4.274, 10.608], [8.846, 0.548, 1.81], [4.313, 2.628, 9.015], [9.696, 8.515, 8.199], [5.952, 1.677, 5.442], [3.507, 2.818, 6.326], [6.465, 6.391, 1.73], [0.171, 4.511, 7.794], [6.403, 6.822, 5.795], [1.155, 9.824, 3.628], [2.037, 5.491, 5.313], [2.467, 10.674, 6.303], [0.6, 5.493, 2.64], [1.227, 4.646, 10.593], [3.792, 3.144, 0.688], [8.657, 1.078, 4.548], [4.995, 10.72, 7.64], [9.323, 3.121, 0.027], [10.445, 10.183, 5.948]], "La": [[4.946, 4.152, 3.459], [9.116, 8.465, 2.978], [7.084, 0.539, 9.961], [3.852, 7.768, 4.141], [9.444, 6.245, 10.52], [1.869, 8.078, 8.139], [0.851, 1.701, 1.536], [3.369, 6.95, 0.384], [7.778, 3.399, 7.525], [10.787, 0.905, 8.687], [3.767, 0.567, 3.396], [0.541, 2.609, 5.058]], "O": [[6.853, 5.944, 0.019], [2.889, 3.958, 5.174], [6.459, 6.13, 7.433], [10.119, 0.855, 5.491], [7.943, 3.578, 10.042], [1.194, 0.422, 10.458], [10.009, 6.064, 3.393], [5.488, 8.323, 5.765], [9.45, 4.972, 7.783], [0.878, 10.401, 6.962], [0.577, 4.99, 6.095], [10.312, 10.557, 1.95], [5.255, 3.082, 6.229], [9.829, 7.896, 0.867], [2.788, 1.334, 5.841], [5.015, 10.696, 0.102], [0.239, 3.772, 2.995], [8.394, 7.752, 9.071], [0.905, 5.5, 9.085], [4.739, 6.261, 2.168], [3.138, 2.691, 2.235], [7.976, 7.483, 5.324], [3.549, 1.913, 10.435], [2.572, 9.048, 10.451], [8.545, 1.44, 8.525], [5.485, 3.569, 0.906], [6.99, 7.986, 2.192], [0.829, 5.806, 0.897], [10.891, 9.06, 9.356], [0.041, 3.32, 10.543], [9.192, 4.341, 1.256], [7.616, 1.678, 5.802], [2.821, 6.656, 6.346], [9.224, 1.411, 0.307], [7.479, 10.559, 1.234], [0.287, 2.787, 7.509], [5.487, 3.96, 9.141], [1.263, 0.65, 3.587], [5.405, 8.152, 0.158], [5.254, 1.253, 8.473], [9.162, 9.782, 7.089], [3.199, 3.41, 7.919], [3.381, 10.094, 7.688], [8.974, 4.081, 4.953], [5.565, 1.933, 3.78], [10.804, 9.192, 4.577], [1.579, 8.683, 2.37], [10.723, 7.535, 7.161], [2.595, 9.725, 4.816], [5.37, 0.101, 5.943], [5.195, 5.792, 5.073], [7.262, 5.198, 2.862], [4.024, 6.848, 9.031], [2.653, 0.032, 1.421], [6.314, 9.743, 8.276], [4.793, 9.525, 2.746], [8.912, 1.886, 3.008], [2.926, 4.485, 10.949], [1.934, 6.056, 3.669], [8.122, 10.437, 4.15]], "Ti": [[5.932, 9.425, 1.374], [8.956, 4.434, 3.136], [3.14, 10.862, 10.763]], "Y": [[9.671, 6.156, 5.82], [4.38, 5.384, 7.46], [6.208, 7.65, 9.152], [7.195, 9.66, 5.967], [0.497, 9.324, 0.5]]}}, "run_times": ["melt and quench on the learned potential PET-MAD-S 1.6 (with VASP's single points, to correct its pressure), 6 runs (96 to 99 atoms): 6,142 to 7,224 s each on 4 vCPUs (AMD EPYC).", "r²SCAN+rVV10 relaxation in VASP, 6 runs (96 to 99 atoms): 430 to 1,306 s each on 16 vCPUs (AMD EPYC).", "r²SCAN response to a field in VASP, 4 runs (96 to 99 atoms): 1,350 to 2,498 s each on 16 vCPUs (AMD EPYC, Intel Xeon).", "r²SCAN+rVV10 force constants in VASP, 4 runs (96 to 99 atoms): 600 to 969 s each on 16 vCPUs (AMD EPYC).", "r²SCAN+rVV10 elastic constants in VASP, 6 runs (96 to 99 atoms): 941 to 1,394 s each on 16 vCPUs (AMD EPYC, Intel Xeon).", "HSE06 levels in VASP, 4 runs (96 to 99 atoms): 126 to 350 s each on 16 vCPUs (AMD EPYC, Intel Xeon).", "r²SCAN optical spectrum in VASP, 4 runs (96 to 99 atoms): 718 to 1,206 s each on 16 vCPUs (AMD EPYC, Intel Xeon).", "r²SCAN response to a field in VASP (again, by damped steps, as the Born charges had missed their sum rule) (96 atoms): 2,529 s on 16 vCPUs (AMD EPYC)."]}